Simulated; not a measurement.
{"formula": "Zr2V3Ge4", "space_group": "Pnma", "property": "orbital make-up of the electronic states", "method": {"name": "r²SCAN, with Löwdin's projections of the states", "program": "our DFT code", "known_error": "In our tests on 61 crystals, our DFT code and VASP agreed within 0.05 eV on a centre and 1 point on a share nine times in ten, but another choice of orbitals often changes a share by 10 to 60% of itself, and typically moves a centre by 0.1 eV, or by 0.3 for an early metal's d and 0.7 for a metal's p."}, "notes": ["Our DFT code projects the states on free atoms' orbitals, made orthogonal by Löwdin's method, and our own script averages over energy, so counts and shares are approximate.", "A shell's centre is the mean energy of the middle 80% of its filled states, over all its element's atoms, and its marks are the means around their 10% and 90% points. Its count includes its share of the bonds, so a formally empty shell has one too.", "Energies are from the Fermi level, and states are counted down to −17 eV. A shell may have gaps between its marks, so its centre is a mean and needn't be a level. Weight in a distant band can pull a mark far out, and the centre too.", "Densities of states are of both spins, and are converged to about 5%, except beside narrow peaks and in dips. Those at the Fermi level are averaged over about 0.1 eV, so beside a steep edge they take in its tail.", "The rest of the states lies in shells that aren't named, such as most elements' outer s, or in no orbital, as between the atoms. Most metals' empty p shells aren't projected on, so their neighbours' counts and shares take in part of that weight.", "The remaining notes are on the crystal's structure and ground state.", "r²SCAN can give a metal moments that are too large, or that the real one lacks, and can choose the wrong order."], "caution": "The crystal's structure or ground state is in some doubt; see the notes after the results.", "structure": {"cell": {"a": 6.646, "b": 12.759, "c": 6.758}, "sites": [["Zr", "8d", 0.0101, 0.0937, 0.1728], ["V", "4c", 0.1653, 0.25, 0.5096], ["V", "8d", 0.1595, 0.6252, 0.3356], ["Ge", "4c", 0.036, 0.25, 0.8733], ["Ge", "4c", 0.3088, 0.25, 0.1404], ["Ge", "8d", 0.1778, 0.0422, 0.5451]], "relaxed_in": "r²SCAN", "starting_structure": "a calculated one from the Materials Project"}, "values": {"filled_shells": {"Zr 4d": {"electrons_per_atom": 3.2, "centre_eV": -2.66, "lower_mark_eV": -7.1, "upper_mark_eV": -0.8}, "V 3d": {"electrons_per_atom": 4.0, "centre_eV": -1.92, "lower_mark_eV": -4.7, "upper_mark_eV": -0.5}, "Ge 4s": {"electrons_per_atom": 1.3, "centre_eV": -9.63, "lower_mark_eV": -11.3, "upper_mark_eV": -6.6}, "Ge 4p": {"electrons_per_atom": 3.0, "centre_eV": -3.68, "lower_mark_eV": -6.5, "upper_mark_eV": -1.9}}, "states_at_the_fermi_level_per_eV_per_atom": 0.4, "mean_states_per_eV_per_atom_in_ranges_from_the_fermi_level": {"−1.5 to 0 eV": 0.61, "−0.3 to 0 eV": 0.4, "0 to 0.3 eV": 0.5, "0 to 1.5 eV": 0.92}, "shares_at_the_fermi_level_percent": {"V 3d": 66, "Zr 4d": 21, "Ge 4p": 9, "Ge 4s": 1, "the rest": 4}, "states_at_the_fermi_level_per_eV_per_atom_of_its_element": {"Zr 4d": 0.38, "V 3d": 0.79, "Ge 4s": 0.005, "Ge 4p": 0.078}}, "ground_state": {"method": "r²SCAN", "program": "our DFT code", "energy_above_hull_meV_per_atom": 0, "magnetic_order": "ferrimagnetic", "kind_of_order_is_decided_in_this_method": false}, "notes_on_the_results": {"notes": ["Within 1.5 eV of the Fermi level the density of states, per eV and atom and averaged over about 0.1 eV, is highest (1.35) at +1.25 eV. Within 1.5 eV of the Fermi level it is lowest (0.36) at −0.10 eV.", "The remaining notes are on the crystal's structure and ground state.", "The magnetic order is undecided, since the lowest states are too close to rank with confidence."]}, "run_times": {"this_property": ["Our DFT code, r²SCAN single point with density of states (36 atoms, 108 k-points, 600-point k-mesh for the density of states, spin-polarised): 9.7 min on 16 vCPUs (AMD EPYC)."]}}